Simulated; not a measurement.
{"formula": "YSc2Sb", "space_group": "Cmcm", "property": "plasma frequency and Fermi velocity", "method": {"name": "r²SCAN+rVV10", "program": "The DFT code and BoltzTraP2 26.3.1", "known_error": "In our tests on 28 metals, its plasma frequencies missed the measured ones by 13% in the median and were mostly too high, most of all in the magnets Fe and FeSn, at 1.7 and 2.6 times the measured."}, "notes": ["BoltzTraP2 interpolated the bands from 1001 irreducible k-points. The sums over the Fermi surface are at 300 K, without spin–orbit coupling, averaged over magnetic domains. The plasma frequency is Drude's, unscreened. All electrons are taken to have one mean free path λ, which isn't calculated. Correlations that make electrons heavier are left out.", "These are the figures of the magnetic order that is given, and can change much with that order.", "The remaining notes are on the crystal's structure and ground state.", "r²SCAN+rVV10 can give a metal moments that are too large, or that the real one lacks, and can choose the wrong order."], "values": {"plasma_frequency_eV": 1.07, "rms_fermi_velocity_1e5_m_per_s": 1.44, "resistivity_times_mean_free_path_1e-16_ohm_m2": 68.8, "lowest_plasma_frequency_eV": 0.91, "highest_plasma_frequency_eV": 1.2, "resistivity_times_mean_free_path_along_best_axis_1e-16_ohm_m2": 58.5, "resistivity_times_mean_free_path_along_worst_axis_1e-16_ohm_m2": 92.0}, "structure": {"cell": {"a": 4.312, "b": 21.345, "c": 4.407}, "sites": [["Y", "4c", 0, 0.1934, 0.25], ["Sc", "4c", 0, 0.5577, 0.25], ["Sc", "4c", 0, 0.9445, 0.25], ["Sb", "4c", 0, 0.3406, 0.25]], "relaxed_in": "r²SCAN+rVV10", "starting_structure": "a calculated one from the Alexandria database"}, "ground_state": {"method": "r²SCAN+rVV10", "program": "dft", "energy_above_hull_meV_per_atom": 16, "magnetic_order": "antiferromagnetic"}, "notes_on_the_results": {"notes": ["The plasma frequency is 1.20 eV along c, 1.08 along a and 0.91 along b, with a root mean square of 1.07. On their own k-mesh, these sums have 0.54 states per eV and atom at the Fermi level.", "The resistivity times λ is 58.5 × 10⁻¹⁶ Ω m² along c, 64.0 along a and 92.0 along b, with a harmonic mean of 68.8."]}, "run_times": {"this_property": ["r²SCAN+rVV10 single point with band energies, 8 runs (16 atoms, 240 k-points, spin-polarised): from 56 s (bands at 56 k-points) to 2.1 min (bands at 500 k-points) on 16 vCPUs (AMD EPYC), summing to 13 min.", "BoltzTraP2, band interpolation and Boltzmann transport, 4 runs (16 atoms): from 4 s (22 bands, 56 irreducible k-points) to 7 s (24 bands, 1,001 irreducible k-points) on 4 vCPUs (AMD EPYC), summing to 20 s.", "Together these used 3.5 vCPU-hours."]}}